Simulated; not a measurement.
{"formula": "Cs2NpSe2Br2", "space_group": "I4/mmm", "property": "relaxed structure and formation energy", "method": {"name": "r²SCAN+rVV10", "program": "dft", "known_error": "On compounds of Pa to Cm in our tests, with or without rVV10, it missed over 50 measured formation enthalpies by 0.07 to 0.08 eV per atom and 147 volumes by 2.2% on average."}, "notes": ["A learned potential took the relaxation's first steps, and DFT finished it. No distortion of lower symmetry was looked for, except any that an order of spins or orbitals brings, so the crystal may be unstable against one.", "The values with spin–orbit coupling rest on a further run, with no atom moved and the spins started along c. All the others leave it out. With Pa to Cm we haven't tested the coupling's effect on the formation energy against measurement, and it can differ much between functionals and between programs.", "The hull is built from a list of measured and predicted phases of these elements, in the same method. Most of those were relaxed by a learned potential and then loosely by DFT, which in a few left the potential's cell as it was.", "In our tests the cohesive energies of Th to Cm missed by up to 1 eV per atom.", "Our list of phases has no other structure of this formula, so none was compared.", "A partly filled 5f shell has several states in r²SCAN, and a calculation can end in one that is up to 0.1 eV per atom above the lowest, with another gap and another ranking of the magnetic orders.", "The moments on neptunium are the spins alone, without the orbital moment, which opposes the spin and is usually as large or larger. The real moments on neptunium, and their order, may be quite different, or they may vanish.", "Neptunium has no stable isotope, so this crystal is radioactive.", "r²SCAN+rVV10 can choose the wrong magnetic order, or give one to a crystal that really has none."], "caution": "Some of these results are doubtful; see the notes after them.", "values": {"formation_energy_eV_per_atom": -1.805, "energy_above_hull_meV_per_atom": 76, "cohesive_energy_eV_per_atom": 3.92, "band_gap_eV": 0.63, "gap_is_direct": true, "least_direct_gap_eV": 0.63, "density_g_per_cm3": 5.01, "volume_Å3_per_atom": 38.88, "magnetic_order": "antiferromagnetic", "kind_of_order_is_decided_in_this_method": true, "net_moment_μB_per_formula_unit": 0.0, "formation_energy_with_spin_orbit_eV_per_atom": -1.798, "band_gap_with_spin_orbit_eV": 0.6, "dimensions_of_bonding": 3, "is_polar": false, "nearest_neighbours_Å": {"Np–Se": 2.75, "Np–Br": 2.89, "Cs–Br": 3.62}, "neighbours": {"Cs": "5 Br (1 at 3.62 and 4 at 3.90 Å) and 4 Se at 3.72 Å", "Np": "4 Se at 2.75 Å and 2 Br at 2.89 Å [NpSe₄Br₂ octahedron]", "Se": "2 Np at 2.75 Å (180° apart) and 4 Cs at 3.72 Å", "Br": "1 Np at 2.89 Å and 5 Cs (1 at 3.62 and 4 at 3.90 Å)"}, "lowest_mixture_of_other_formulas": [{"formula": "CsBr", "space_group": "Pm-3m", "share_of_atoms": 0.571, "formation_energy_eV_per_atom": -2.06, "structure_is_from": "the Materials Project"}, {"formula": "NpSe2", "space_group": "Pbcm", "share_of_atoms": 0.429, "formation_energy_eV_per_atom": -1.643, "structure_is_by_analogy": true}], "energy_above_that_mixture_meV_per_atom": 76}, "structure": {"cell": {"a": 5.493, "c": 18.04}, "sites": [["Cs", "4e", 0, 0, 0.3605], ["Np", "2a", 0, 0, 0], ["Se", "4c", 0, 0.5, 0], ["Br", "4e", 0, 0, 0.1601]], "relaxed_in": "r²SCAN+rVV10", "before_relaxation": {"source": "a calculated one from the Alexandria database", "space_group": "I4/mmm", "cell": {"a": 5.538, "c": 18.506}, "sites": [["Cs", "4e", 0, 0, 0.3604], ["Np", "2a", 0, 0, 0], ["Se", "4c", 0, 0.5, 0], ["Br", "4e", 0, 0, 0.1575]]}}, "notes_on_the_results": {"notes": ["Through its 4 Se and 2 Br, Np shares corners with 4 Np (Np–Se–Np 180°). That count leaves out Cs.", "The formation energy is relative to bcc Cs, α-Np, trigonal Se and solid Br₂.", "Its gap is called direct or indirect in the zone of the magnetic cell, which is 4 times as large as the crystal's primitive cell and folds its bands. r²SCAN puts the filled 5f levels of neptunium too high and the empty ones too low, so the real gap may be much wider than r²SCAN's.", "Spin–orbit coupling changes the gap by at most a third, and on average narrows the direct gaps by under a third of the least one, so the bands are taken not to be inverted by it. Its band edges weren't searched for again with spin–orbit coupling, so its gap with that may be too wide."]}, "run_times": {"relaxation_and_ground_state": ["The learned potential PET-OMat, first guess at the structure, which DFT may not use (7 atoms): 9 s on 4 vCPUs (AMD EPYC).", "r²SCAN+rVV10 single point, 7 runs (7 atoms, spin-polarised): from 31 s (147 k-points, light settings) to 86 s (64 k-points, light settings) on 4 vCPUs (Intel Xeon), summing to 5.7 min.", "r²SCAN+rVV10 single point, 5 runs (spin-polarised, light settings): from 20 s (7 atoms, 288 k-points) to 87 s (14 atoms, 128 k-points) on 16 vCPUs (Intel Xeon), summing to 3.5 min.", "r²SCAN+rVV10 single point (28 atoms, 128 k-points, spin-polarised, light settings): 12 min on 32 vCPUs (Intel Xeon).", "r²SCAN+rVV10 relaxation, 7 runs (spin-polarised): from 54 s (7 atoms, 147 k-points, 6 steps) to 15 min (28 atoms, 3×3×3 k-mesh, 6 steps) on 16 vCPUs (Intel Xeon), summing to 42 min.", "r²SCAN+rVV10 relaxation (14 atoms, 80 k-points, spin-polarised, 2 steps): 3.6 min on 32 vCPUs (Intel Xeon).", "r²SCAN+rVV10 relaxation, with its SCF unconverged, 2 runs (14 atoms, spin-polarised): 2.6 min (36 k-points) and 5.0 min (80 k-points) on 16 vCPUs (Intel Xeon).", "r²SCAN+rVV10 single point with band energies, 3 runs (28 atoms, spin-polarised): from 10 min (12 k-points, bands at 11 k-points) to 30 min (36 k-points, bands at 38 k-points) on 16 vCPUs (Intel Xeon), summing to 62 min.", "r²SCAN+rVV10+SOC single point with band energies (28 atoms, 12 k-points, bands at 11 k-points): 33 min on 16 vCPUs (Intel Xeon).", "Together these used 48 vCPU-hours."]}}